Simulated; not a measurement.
{"formula": "CsRb2UF6", "space_group": "R3", "property": "Bader charges", "method": {"name": "r²SCAN+U (U = 1 eV on uranium), with Bader's analysis of the density", "program": "our DFT code", "known_error": "In our tests on over 100 crystals, our DFT code's and VASP's mean charges of an element differed by 0.01 e in the median, and by about 0.3 e at most, in perchlorates, where our DFT code's match a calculation with all the electrons."}, "notes": ["A Bader charge is not an oxidation state: in a salt it's usually smaller, and in an alloy it also counts how the atoms share the space.", "Our own script averages the atoms' charges, and gives any maximum of the density on a bond between two like atoms of a non-metal or metalloid to those atoms.", "The values leave out spin–orbit coupling.", "The remaining notes are on the crystal's structure and ground state.", "The ground state's moments on uranium are the spins alone, without the orbital moments that spin–orbit coupling brings. The real moments on uranium, and their order, may be quite different, or they may vanish.", "In our tests on UO₂, CeO₂ and CeF₃, the gap in r²SCAN+U was about 1 to 3 eV too narrow (against the measured gaps in Chen and Kaltsoyannis, J. Phys. Chem. C 126, 11426, 2022; Lukens et al., Chemical Science, 2023; and Itoh et al., Journal of Luminescence, 2009).", "With spin–orbit coupling a gap in r²SCAN+U is usually too narrow, so it needn't be nearer the real one than the gap without.", "r²SCAN+U can choose the wrong magnetic order, or give one to a crystal that really has none."], "caution": "The crystal's structure or ground state is in some doubt; see the notes after the results.", "structure": {"cell": {"a": 6.943, "c": 17.463}, "sites": [["Cs", "3a", 0, 0, 0], ["Rb", "3a", 0, 0, 0.2225], ["Rb", "3a", 0, 0, 0.7322], ["U", "3a", 0, 0, 0.5125], ["F", "9b", 0.0583, 0.3476, 0.1181], ["F", "9b", 0.0866, 0.6745, 0.2676]], "relaxed_in": "r²SCAN+U (U = 1 eV on uranium)", "starting_structure": "a calculated one from the Alexandria database"}, "values": {"mean_charges_e": {"Cs": 0.92, "Rb": 0.9, "U": 2.33, "F": -0.84}, "mean_basin_volumes_Å3": {"Cs": 37.5, "Rb": 27.3, "U": 21.5, "F": 19.1}}, "ground_state": {"method": "r²SCAN+U", "program": "our DFT code", "energy_above_hull_meV_per_atom": 45, "magnetic_order": "ferromagnetic", "kind_of_order_is_decided_in_this_method": false}, "notes_on_the_results": {"notes": ["The basins leave out 6% of the cell, where the density is under 0.001 electrons per bohr³.", "The remaining notes are on the crystal's structure and ground state.", "The crystal's relaxation began in space group P1 with 10 atoms in the primitive cell, and ended within 0.03 Å of the higher symmetry of space group R3.", "The magnetic order is undecided, since the lowest states are too close to rank with confidence."]}, "run_times": {"this_property": ["Our DFT code, r²SCAN+U single point with Bader charges (10 atoms, 180 k-points, spin-polarised): 2.4 min on 16 vCPUs (Intel Xeon)."]}}